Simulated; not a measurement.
{"formula": "Tl2InSn2Cl7", "space_group": "Imm2", "property": "orbital make-up of the electronic states", "method": {"name": "r²SCAN+rVV10, with Löwdin's projections of the states", "program": "our DFT code", "known_error": "In our tests on 61 crystals, our DFT code and VASP agreed within 0.05 eV on a centre and 1 point on a share nine times in ten, but another choice of orbitals often changes a share by 10 to 60% of itself, and typically moves a centre by 0.1 eV, or by 0.3 for an early metal's d and 0.7 for a metal's p."}, "notes": ["Our DFT code projects the states on free atoms' orbitals, made orthogonal by Löwdin's method, and our own script averages over energy, so counts and shares are approximate.", "A shell's centre is the mean energy of the middle 80% of its filled states, over all its element's atoms, and its marks are the means around their 10% and 90% points. Its count includes its share of the bonds, so a formally empty shell has one too.", "Energies are from the valence-band top, and states are counted down to −17 eV. A shell may have gaps between its marks, so its centre is a mean and needn't be a level. Weight in a distant band can pull a mark far out, and the centre too.", "The shares of the highest filled and the lowest empty state are means over any states that are degenerate with them. Those within 0.3 eV can differ, since a flatter band nearby can outweigh that state.", "The rest of the states lies in shells that aren't named, such as most elements' outer s, or in no orbital, as between the atoms.", "These states are calculated without spin–orbit coupling, which would split In 5p, Sn 5p and Tl 6p.", "The remaining notes are on the crystal's structure and ground state.", "Without spin–orbit coupling, the gap in r²SCAN+rVV10 of a halide of Tl or Pb is typically about 10% too narrow.", "With spin–orbit coupling a gap in r²SCAN+rVV10 is usually too narrow, so it needn't be nearer the real one than the gap without."], "values": {"filled_shells": {"Tl 6s": {"electrons_per_atom": 1.9, "centre_eV": -4.09, "lower_mark_eV": -5.6, "upper_mark_eV": -1.2}, "Tl 6p": {"electrons_per_atom": 0.8, "centre_eV": null, "lower_mark_eV": null, "upper_mark_eV": -1.9}, "In 5s": {"electrons_per_atom": 2.0, "centre_eV": -2.48, "lower_mark_eV": -4.6, "upper_mark_eV": -1.1}, "In 5p": {"electrons_per_atom": 0.6, "centre_eV": null, "lower_mark_eV": null, "upper_mark_eV": -1.9}, "Sn 5s": {"electrons_per_atom": 1.8, "centre_eV": -5.1, "lower_mark_eV": -9.0, "upper_mark_eV": -0.6}, "Sn 5p": {"electrons_per_atom": 1.5, "centre_eV": null, "lower_mark_eV": null, "upper_mark_eV": -1.5}, "Cl 3p": {"electrons_per_atom": 5.4, "centre_eV": -2.96, "lower_mark_eV": -4.9, "upper_mark_eV": -1.6}}, "shares_within_0.3_eV_of_the_valence_band_top_percent": {"Cl 3p": 49, "Sn 5s": 31, "Sn 5p": 9, "Tl 6s": 6, "Tl 6p": 3, "the rest": 2}, "shares_within_0.3_eV_of_the_conduction_band_bottom_percent": {"Sn 5p": 42, "Tl 6p": 30, "Cl 3p": 8, "In 5p": 4, "Sn 5s": 3, "Tl 6s": 1, "the rest": 12}, "shares_of_the_highest_filled_state_percent": {"Cl 3p": 49, "Sn 5s": 30, "Tl 6s": 8, "Sn 5p": 7, "Tl 6p": 4, "the rest": 2}, "shares_of_the_lowest_empty_state_percent": {"Sn 5p": 60, "Tl 6p": 14, "In 5p": 8, "Cl 3p": 2, "the rest": 15}}, "structure": {"cell": {"a": 5.504, "b": 23.679, "c": 6.16}, "sites": [["Tl", "4d", 0, 0.2901, 0], ["In", "2a", 0, 0, 0.4812], ["Sn", "4d", 0, 0.3901, 0.5941], ["Cl", "2b", 0, 0.5, 0.7119], ["Cl", "4d", 0, 0.0999, 0.1345], ["Cl", "4d", 0, 0.2679, 0.476], ["Cl", "4d", 0, 0.4153, 0.2012]], "relaxed_in": "r²SCAN+rVV10", "starting_structure": "a calculated one from the Alexandria database"}, "ground_state": {"method": "r²SCAN+rVV10", "program": "our DFT code", "energy_above_hull_meV_per_atom": 118, "magnetic_order": "none"}, "notes_on_the_results": {"notes": ["Part of Tl 6p lies far down, among the s bands, which pull its lower mark down to −15.2 eV, and can pull its centre too, which comes out at −5.18 eV, so neither is given as a value.", "Part of In 5p lies far down, among the s bands, which pull its lower mark down to −15.5 eV, and can pull its centre too, which comes out at −5.10 eV, so neither is given as a value.", "Part of Sn 5p lies far down, among the s bands, which pull its lower mark down to −15.3 eV, and can pull its centre too, which comes out at −5.34 eV, so neither is given as a value."]}, "run_times": {"this_property": ["Our DFT code, r²SCAN+rVV10 single point with density of states (12 atoms, 5×5×5 k-mesh, 11×11×11 k-mesh for the density of states): 80 s on 16 vCPUs (Intel Xeon)."]}}